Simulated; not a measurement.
{"formula": "Mg2AgGa", "space_group": "P4/mmm", "property": "Bader charges", "method": {"name": "r²SCAN, with Bader's analysis of the density", "program": "our DFT code", "known_error": "In our tests on over 100 crystals, our DFT code's and VASP's mean charges of an element differed by 0.01 e in the median, and by about 0.3 e at most, in perchlorates, where our DFT code's match a calculation with all the electrons."}, "notes": ["A Bader charge is not an oxidation state: in a salt it's usually smaller, and in an alloy it also counts how the atoms share the space.", "Our own script averages the atoms' charges, and gives any maximum of the density on a bond between two like atoms of a non-metal or metalloid to those atoms.", "Electrons between the atoms, as in an electride, count as an atom's unless the density has a maximum there."], "structure": {"cell": {"a": 4.71, "c": 3.288}, "sites": [["Mg", "2e", 0, 0.5, 0.5], ["Ag", "1a", 0, 0, 0], ["Ga", "1c", 0.5, 0.5, 0]], "relaxed_in": "r²SCAN", "starting_structure": "a calculated one from the Alexandria database"}, "values": {"mean_charges_e": {"Mg": 1.56, "Ag": -1.57, "Ga": -1.55}, "mean_basin_volumes_Å3": {"Mg": 6.3, "Ag": 30.2, "Ga": 30.1}}, "ground_state": {"method": "r²SCAN", "program": "our DFT code", "energy_above_hull_meV_per_atom": 29, "magnetic_order": "none"}, "run_times": {"this_property": ["Our DFT code, r²SCAN single point with Bader charges (4 atoms, 2,880 k-points): 17 s on 4 vCPUs (AMD EPYC)."]}}